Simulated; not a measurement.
{"formula": "SrGeN2", "space_group": "Pbca", "property": "effective masses", "method": {"name": "r²SCAN without spin–orbit coupling or phonons, as the bare bands' conductivity masses, averaged over each edge's carriers at 300 K", "program": "The DFT code and BoltzTraP2 26.3.1", "known_error": "In our tests against HSE06 with spin–orbit coupling, r²SCAN's mean masses were 8% off for the electrons of 12 semiconductors and 13% off for the holes of nine, which were mostly too light."}, "notes": ["A carrier's mass is the harmonic mean over directions.", "The distance to the next band is the least at one k-point, among the states within 0.1 eV of the edge.", "The remaining notes are on the crystal's structure and ground state.", "The gap in r²SCAN is typically 20 to 30% too narrow, by our tests."], "values": {"electron_mass_mₑ": 0.32, "electron_masses_by_direction_mₑ": {"along a": 0.3, "along b": 0.31, "along c": 0.35}, "electron_density_of_states_mass_mₑ": 0.31, "effective_density_of_conduction_states_at_300_K_per_cm3": 4.3e+18, "conduction_bottom_at": "Γ", "distance_to_the_next_conduction_band_eV": 0.49, "hole_mass_mₑ": 2.4, "hole_masses_by_direction_mₑ": {"along b": 1.4, "along a": 3.3, "along c": 4.0}, "hole_density_of_states_mass_mₑ": 2.3, "effective_density_of_valence_states_at_300_K_per_cm3": 8.8e+19, "valence_top_at": "Γ", "distance_to_the_next_valence_band_eV": 0.0}, "structure": {"cell": {"a": 5.371, "b": 10.733, "c": 16.038}, "sites": [["Sr", "8c", 0.1563, 0.2278, 0.1863], ["Sr", "8c", 0.2474, 0.5159, 0.5651], ["Ge", "8c", 0.1853, 0.2325, 0.437], ["Ge", "8c", 0.2383, 0.5144, 0.8118], ["N", "8c", 0.0928, 0.5246, 0.2136], ["N", "8c", 0.1506, 0.7171, 0.0341], ["N", "8c", 0.184, 0.5743, 0.409], ["N", "8c", 0.1978, 0.181, 0.836]], "relaxed_in": "r²SCAN", "starting_structure": "a calculated one from the Materials Project"}, "ground_state": {"method": "r²SCAN", "program": "dft", "energy_above_hull_meV_per_atom": 33, "magnetic_order": "none"}, "notes_on_the_results": {"notes": ["The remaining notes are on the crystal's structure and ground state.", "The crystal lies 33 meV per atom above another structure of this formula, one from Alexandria in space group C2/c."]}, "run_times": {"this_property": ["r²SCAN single point with band energies, 6 runs (64 atoms, 12 k-points): from 43 s (bands at 18 k-points) to 6.4 min (bands at 320 k-points) on 16 vCPUs, summing to 20 min.", "BoltzTraP2, band interpolation and Boltzmann transport (64 atoms, 14 bands, 420 irreducible k-points): 6 s on 4 vCPUs (AMD EPYC).", "Together these used 5.3 vCPU-hours."]}}